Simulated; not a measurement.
{"formula": "Zr6IrSn", "space_group": "Pm-3", "property": "Mössbauer parameters", "of": {"nucleus": "119Sn"}, "method": {"name": "r²SCAN", "program": "dft", "known_error": "In our tests its isomer shifts missed 27 measured ones by 0.12 mm/s on average, and its splittings were typically a quarter off, and too large for tin(II)."}, "notes": ["The parameters are for atoms at rest. Velocities are for the γ ray of 23.87 keV.", "The hyperfine field rests on the calculated magnetic order, leaves out its orbital and dipolar parts, and isn't given as a value. At Sb in Pd₂MnSb it was 15% too large (Phys. Rev. C 13, OSTI 7362589).", "The isomer shift is against CaSnO₃ or SnO₂, from the density at the nucleus by a straight line that is fitted to the measured shifts of 27 sites. How well it ranks similar crystals hasn't been tested.", "The values leave out spin–orbit coupling."], "caution": "The crystal's structure or ground state is in some doubt; see the notes after the results.", "values": {"sites": {"Sn": {"isomer_shift_mm_per_s": 1.56, "quadrupole_splitting_mm_per_s": 0, "contact_hyperfine_field_T": null}}}, "structure": {"cell": {"a": 5.512}, "sites": [["Zr", "6f", 0.2393, 0, 0.5], ["Ir", "1a", 0, 0, 0], ["Sn", "1b", 0.5, 0.5, 0.5]], "relaxed_in": "r²SCAN", "starting_structure": "a calculated one from the Alexandria database"}, "ground_state": {"method": "r²SCAN", "program": "dft", "energy_above_hull_meV_per_atom": 74, "magnetic_order": "ferromagnetic", "kind_of_order_is_decided_in_this_method": false}, "notes_on_the_results": {"notes": ["At Sn the calculation gives a contact hyperfine field of −5.2 T, counted as positive along the crystal's net spin moment.", "By Löwdin's projections, Sn's valence shell holds 1.30 s and 3.20 p electrons. These counts move charge from anions to cations, so they compare only between sites with like neighbours, and to about 0.03 electron. In a few test crystals an s electron was worth about +3.6 mm/s of shift, and a p electron −0.4.", "The remaining notes are on the crystal's structure and ground state.", "The magnetic order is undecided, since the lowest states are too close to rank with confidence. DFT often gives a metal weak moments that the real one lacks, so this one's may not be real."]}, "run_times": {"this_property": ["r²SCAN single point with electric field gradients, 2 runs (8 atoms, spin-polarised): 22 s (1,024 k-points) and 45 s (2,662 k-points) on 16 vCPUs (AMD EPYC).", "r²SCAN single point (8 atoms, 9×9×9 k-mesh, spin-polarised): 71 s on 4 vCPUs (Intel Xeon).", "Together these used 23 vCPU-minutes."]}}